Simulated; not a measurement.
{"formula": "NbC", "space_group": "Fm-3m", "property": "sound speeds, the Debye temperature, and rough estimates of the thermal conductivity", "method": {"name": "Christoffel's equation for sound, starting from the crystal as relaxed in PBEsol", "program": "dft", "run_in": "PBEsol", "by_quantity": ["Debye temperature, longitudinal speed of sound, transverse speed of sound: PBEsol, from the elastic constants"], "in_general": "The elastic constants, from strained cells in the ground state's own method, give the speeds and the Debye temperature. Cahill's model gives the conductivity of a glass, and Slack's formula a rough one for the crystal, with no scattering calculated and the anharmonicity guessed from Poisson's ratio. In our test on 51 measured crystals, with r²SCAN's elastic constants, Slack's was typically off by a factor of 2.6, either way. The ground state's own program gives the stresses. Our own scripts fit the elastic constants to them, and apply the published formulas."}, "values": {"longitudinal_sound_speed_of_a_polycrystal_in_km/s": 8.79, "shear_sound_speed_of_a_polycrystal_in_km/s": 5.24, "Debye_mean_of_the_sound_speeds_in_km/s": 5.77, "highest_sound_speed_in_any_direction_in_km/s": 9.53, "lowest_sound_speed_in_any_direction_in_km/s": 4.72, "acoustic_impedance_of_a_polycrystal_in_MRayl": 69.6, "Debye_temperature_from_the_elastic_constants_in_K": 771, "least_lattice_thermal_conductivity_at_300_K_by_Cahill's_model_in_W/(m_K)": 1.53, "lattice_thermal_conductivity_at_300_K_by_Slack's_formula_in_W/(m_K)": null}, "structure": {"cell": {"a": 4.45}, "sites": [["Nb", "4a", 0, 0, 0], ["C", "4b", 0.5, 0.5, 0.5]], "relaxed_in": "PBEsol", "starting_structure": "a measured one from the Crystallography Open Database"}, "notes_on_the_results": {"notes": ["Sound, from the elastic constants by the DFT code's PBEsol: in a polycrystal 8.79 km/s lengthwise and 5.24 in shear, from a bulk modulus of 322 GPa, a shear modulus of 217 GPa and a density of 7.91 g/cm³. Its acoustic impedance is 69.6 MRayl.", "The three waves' speeds in km/s are 9.53, 4.72 and 4.72 along a. Over all directions they range from 4.72 to 9.53.", "Debye temperature: 771 K, from a mean speed of 5.77 km/s, which is over the single crystal's directions and weights the slowest waves most.", "Cahill's model gives 1.53 W/(m K) at 300 K for the conductivity that its lattice would have as a glass, which is roughly the least that it could have.", "In PBEsol it is a metal, whose electrons carry and scatter heat, so Slack's estimate is left out."]}, "run_times": {"this_calculation": ["PBEsol relaxation in a fixed cell for the elastic constants, 2 runs (2 atoms, 26×26×26 k-mesh, 1 step): 2 to 7 s each on 16 vCPUs."]}}